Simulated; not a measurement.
{"formula": "Li4Tb3ErTe8", "space_group": "R-3m", "property": "refractive index and optical absorption", "method": {"name": "r²SCAN+rVV10 by independent particles, moved to HSE06's gap, without excitons, local fields, phonons or spin–orbit coupling", "program": "our DFT code", "known_error": "We have no test with 4f electrons held in the core, and in our tests on 54 other crystals with direct gaps over 1.2 eV, it missed the refractive index measured below the gap by 3% on average."}, "notes": ["If p, d or f levels of Te form a band edge, spin–orbit coupling mixes them, which can brighten a weak or forbidden transition, though not one that parity forbids. The 4f electrons of Tb and Er are held in the core, so every transition from or to them is missing, and the real crystal can absorb light below these onsets.", "The onsets share the error of HSE06's gap. In our tests on six semiconductors with 4f electrons in the core, HSE06's gap was narrower than the measured one, mostly an edge of absorption, by 0.35 eV on average and by up to 0.6.", "The remaining notes are on the crystal's structure and ground state.", "Tb and Er are calculated as trivalent, with their 4f electrons held in the core, so those moments and levels are left out. Their PAW files are pslibrary's, regenerated with an added f projector that was set by agreement with VASP.", "Without spin–orbit coupling, a narrow gap in r²SCAN+rVV10 of a compound of Sb, Te, Hg or Tl can be too wide as well as too narrow.", "With spin–orbit coupling a gap in r²SCAN+rVV10 is usually too narrow, so it needn't be nearer the real one than the gap without.", "The ground state's values with spin–orbit coupling are our DFT code's without it, plus the changes that VASP finds in r²SCAN, since our DFT code can't add it with our PAW files that hold 4f electrons in the core."], "caution": "Some of these results are doubtful; see the notes after them.", "structure": {"cell": {"a": 8.639, "c": 21.05}, "sites": [["Li", "3a", 0, 0, 0], ["Li", "9e", 0.5, 0, 0], ["Tb", "9d", 0.5, 0, 0.5], ["Er", "3b", 0, 0, 0.5], ["Te", "6c", 0, 0, 0.252], ["Te", "18h", 0.1653, 0.8347, 0.5848]], "relaxed_in": "r²SCAN+rVV10", "starting_structure": "a calculated one from the Alexandria database"}, "values": {"refractive_index_at_long_wavelengths": 2.78, "electronic_permittivity": 7.73, "refractive_index_at_589_nm": 3.18, "refractive_index_at_589_nm_by_polarisation": {"across c": 3.27, "along c": 3.0}, "birefringence_at_long_wavelengths": 0.136, "birefringence_at_589_nm": 0.273, "abbe_number": null, "onset_of_direct_absorption_at_1_per_μm_eV": 2.77, "onset_above_band_gap_eV": 1.26, "onset_of_direct_absorption_at_10_per_μm_eV": 2.84, "direct_absorption_at_589_nm_per_μm": 0.03, "efficiency_of_an_ideal_solar_cell_0.5_μm_thick_by_direct_absorption_percent": 4.5}, "ground_state": {"method": "r²SCAN+rVV10", "program": "our DFT code", "energy_above_hull_meV_per_atom": 0, "magnetic_order_without_4f_moments": "none"}, "notes_on_the_results": {"notes": ["Every transition is moved up by 0.32 eV, which makes the least direct gap 1.51 eV, as in HSE06. That is also its band gap. The calculated cell is nearly 4 copies of a smaller one, whose bands it folds together, so the least direct gap here may be an indirect gap of that smaller cell.", "The transition across r²SCAN+rVV10's least direct gap, at Γ in this cell's folded zone, is forbidden or nearly so: its Kane energy 2|p|²/m is under 0.01 eV. The first transition at that point whose mean Kane energy is 1 eV or more lies 1.28 eV higher.", "Direct absorption that is under 1 per μm, but can still matter in a thick piece, begins at the least direct gap of 1.51 eV.", "The polarisations' onsets lie close together: their spread, from where one reaches 1 per μm to where all do, is 0.02 eV.", "Up to 9 eV, the mean ε₂, smoothed by 0.1 eV, has peaks of 18 at 3.1 eV and 13 at 5.7 eV.", "Light of 589 nm lies above the direct gap, so the index there is the real part of a complex one, which we haven't tested and which can change fast with the wavelength. The mean index rises by 0.5478 from 656 to 486 nm, for an Abbe number of 4.0, which doesn't count, since the crystal absorbs at or near those wavelengths.", "Sunlight (AM1.5G) offers 28.6 mA/cm² above the band gap of 1.51 eV, of which a film 500 nm thick on a mirror, with no reflection at its front, absorbs 4.2. With only the radiative loss of a perfect absorber with that gap, a film's efficiency would be 4.5%.", "Spin–orbit coupling, which is left out, narrows the band gap by an estimated 0.29 eV, and may move the onsets by as much. The absorption at 589 nm could then be much stronger.", "The remaining notes are on the crystal's structure and ground state.", "The ground state's band edges weren't searched for again with spin–orbit coupling, so its gap with that may be too wide."]}, "run_times": {"this_property": ["Our DFT code, HSE06 single point (16 atoms, 50 k-points): 3.2 min on 16 vCPUs (Intel Xeon).", "Our DFT code, r²SCAN+rVV10 single point with independent-particle optics (16 atoms, 50 k-points, 193 bands, k·p interpolation between the k-points): 3.4 min on 4 vCPUs (Intel Xeon).", "Our DFT code, r²SCAN+rVV10 single point with independent-particle optics (16 atoms, 50 k-points, 1 k-point for the optics, 45 empty bands): 66 s on 4 vCPUs (Intel Xeon).", "Together these used 69 vCPU-minutes."]}}